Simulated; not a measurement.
{"molecule": "IrCp(C2H4)", "what": "The cross section and rate for the ionisation of (cyclopentadienyl)(ethylene)iridium by electrons, with its polarisability, in the gas", "formula": "C7H9Ir", "ligands": {"Cp": "cyclopentadienyl", "C2H4": "ethylene"}, "about": "Each species is calculated as one molecule in vacuum, in its lowest form found. Molecules are chosen to fill series, and some have never been made.", "series": ["The ions of MCp(C2H4), in the gas", "The ions of Ir(C2H4)X, in the gas", "The ions of IrCpL (L neutral), in the gas", "The ions of IrCp(C2H4)ₙ, in the gas"], "method": {"structure": "The lowest form found of the neutral, a singlet, from starts that the learned potential OrbMol-v2 proposed. It was relaxed in ωB97X-D3(BJ), in PySCF.", "cross_section": "The binary-encounter-Bethe (BEB) model of Kim and Rudd (Phys. Rev. A 50, 3954), a formula with no fitted constant, on the binding and kinetic energies of Hartree–Fock orbitals from PySCF 2.15.1. Those are in def2-TZVP. The level with the largest share (93%) of the orbital that ωB97X-D3(BJ)'s ion lacks is moved to ωB97M-V's vertical ionisation energy, as is any that lies above that, and the others keep Hartree–Fock's energies, which are often too deep. The rates depend strongly on those levels, so they're rougher than the peak. It's the total over all the ions that a collision gives, but leaves out excitation followed by autoionisation. Orbitals of like energies are listed together. Atoms beyond Ne have that basis uncontracted, and SBKJC core potentials, after Huo and Kim (Chem. Phys. Lett. 319, 576). Ionisation from those cores is left out.", "on_G₀W₀'s_levels": "The same sum, on ωB97X-D3(BJ)'s orbitals in that basis, with their binding energies from PySCF's G₀W₀ (density-fitted, by analytic continuation), and with no level moved. Each estimates a band of the photoelectron spectrum, without spin–orbit coupling, though beyond about 20 eV a real band often breaks up into satellites. Levels that DFT puts deeper than 40 eV only keep DFT's energies, and are marked so. A level's make-up is Löwdin's, in the free atoms' orbitals.", "dipole_and_polarisability": "ωB97M-V without its VV10 term, in PySCF, with all electrons in x2c-TZVPPall and diffuse functions. The polarisability is the electronic part alone, from the dipole in small static fields."}, "checks_against_measurements": ["On 1 measured peak cross section of a transition metal's compound, BEB on Hartree–Fock's levels is off by 0.30 Å² (2.0%), but that is too few to judge. BEB on G₀W₀'s levels is off by 9.7%.", "The rates, and the cross sections away from the peak, aren't checked.", "On 23 measured first photoelectron bands of transition metals' compounds (mostly closed shells), G₀W₀ is off by a mean of 0.25 eV (2.6%) and at most 0.7 eV, which passes the limit of 5% that was set beforehand. Their deeper levels aren't checked.", "On 16 measured polarisabilities (of hydrides, halides, three metallocenes and OsO4), ωB97M-V is off by a mean of 0.31 Å³ (3.6%), which passes the limit of 6% that was set beforehand, as do its trends. It had no case like this one, so this counts as unchecked."], "vertical_ionisation_energy_eV": {"ωB97M-V": 7.13, "PBE0-D3(BJ)": 7.05, "r²SCAN-D4": 6.98, "B2GP-PLYP-D3(BJ)": 7.13, "CCSD(T)": 7.18}, "Hartree–Fock_orbitals_[binding_eV,kinetic_eV,electrons]": [[7.4, 36.0, 2, "moved to the ionisation energy"], [9.5, 55.6, 2], [9.8, 37.9, 2], [10.1, 52.4, 2], [10.7, 45.2, 2], [11.2, 38.2, 2], [11.5, 40.4, 2], [13.2, 28.8, 2], [14.8, 32.9, 4], [14.8, 36.6, 2], [15.6, 32.8, 2], [15.9, 30.1, 2], [16.1, 33.2, 2], [16.5, 25.9, 2], [19.9, 26.8, 2], [20.6, 35.9, 4], [21.2, 33.6, 2], [26.9, 40.1, 6], [32.5, 38.1, 2], [65.9, 59.9, 6], [113.3, 45.6, 2], [305.9, 435.9, 14]], "BEB_cross_section_Å²": {"8 eV": 0.239, "10 eV": 0.869, "12 eV": 2.22, "15 eV": 4.65, "20 eV": 9.23, "30 eV": 15.9, "50 eV": 21.4, "70 eV": 22.5, "100 eV": 21.8, "200 eV": 17.3, "500 eV": 10.2, "1000 eV": 6.17}, "its_peak": {"eV": 73, "Å²": 22.5}, "BEB_rate_coefficient_for_Maxwellian_electrons_m³_per_s": {"kT = 2 eV": {"value": 1.3e-15, "with_the_methods'_highest_and_lowest_ionisation_energies": [1.2e-15, 1.3e-15]}, "kT = 3 eV": {"value": 7.3e-15, "with_the_methods'_highest_and_lowest_ionisation_energies": [7.2e-15, 7.6e-15]}, "kT = 5 eV": {"value": 3.7e-14, "with_the_methods'_highest_and_lowest_ionisation_energies": [3.7e-14, 3.8e-14]}, "kT = 10 eV": {"value": 1.7e-13, "with_the_methods'_highest_and_lowest_ionisation_energies": [1.7e-13, 1.7e-13]}}, "on_G₀W₀'s_levels": {"G₀W₀_levels_[binding_eV,kinetic_eV,electrons,make-up]": [[7.0, 39.6, 2, "66% C 2p, 29% Ir 5d"], [7.7, 54.7, 2, "84% Ir 5d"], [8.4, 48.5, 2, "68% Ir 5d"], [8.6, 50.4, 2, "73% Ir 5d, 23% C 2p"], [9.8, 35.7, 2, "79% C 2p"], [10.6, 40.0, 4, "64% C 2p, 29% Ir 5d"], [12.2, 29.5, 2, "50% C 2p, 41% H 1s"], [13.5, 36.9, 4, "77% C 2p"], [13.7, 32.5, 2, "75% C 2p"], [14.3, 31.2, 4, "70% C 2p"], [14.6, 33.9, 2, "65% C 2p, 26% H 1s"], [15.1, 26.1, 2, "63% C 2p, 26% H 1s"], [18.0, 27.2, 2, "52% C 2p, 28% H 1s"], [18.4, 36.7, 4, "47% C 2p, 26% C 2s"], [18.7, 34.6, 2, "37% C 2s, 34% H 1s"], [23.1, 41.0, 6, "57% C 2s, 22% C 2p"], [27.4, 38.7, 2, "60% C 2s, 25% C 2p"], [58.6, 60.6, 4, "99% Ir 5p", "DFT's"], [59.7, 60.0, 2, "97% Ir 5p", "DFT's"], [102.1, 46.7, 2, "96% Ir 5s", "DFT's"], [280.0, 435.5, 14, "99% C 1s", "DFT's"]], "BEB_cross_section_Å²": {"8 eV": 0.3, "10 eV": 1.65, "12 eV": 3.55, "15 eV": 6.78, "20 eV": 12.4, "30 eV": 20.0, "50 eV": 25.7, "70 eV": 26.6, "100 eV": 25.5, "200 eV": 20.0, "500 eV": 11.6, "1000 eV": 7.01}, "its_peak": {"eV": 68, "Å²": 26.6}, "BEB_rate_coefficient_for_Maxwellian_electrons_m³_per_s": {"kT = 2 eV": 2e-15, "kT = 3 eV": 1.1e-14, "kT = 5 eV": 5.2e-14, "kT = 10 eV": 2.2e-13}, "agreement": "Its first level, at 7.04 eV, is 2% below ωB97M-V's vertical ionisation energy without its spin–orbit shift. Its peak is 18% above that on Hartree–Fock's levels, and its rate at kT = 3 eV is 48% above theirs."}, "in_ωB97M-V": {"dipole_moment_D": 1.58, "mean_polarisability_Å³": 16.9}, "atoms_in_ωB97X-D3(BJ)_Å": "Ir 0.000 0.000 0.000; C 1.131 1.741 0.400; C -0.274 1.935 0.790; C -0.550 1.085 1.899; C 0.629 0.294 2.094; C 1.702 0.770 1.268; H 1.651 2.299 -0.378; H -0.955 2.661 0.346; H -1.486 1.003 2.447; H 0.714 -0.525 2.808; H 2.728 0.409 1.267; C 0.109 -0.589 -1.976; C -1.280 -0.414 -1.566; H 0.471 -1.623 -2.085; H 0.584 0.099 -2.684; H -1.870 -1.327 -1.394; H -1.888 0.411 -1.955", "run_times": ["ωB97X-D3(BJ) relaxations of a neutral species, with its vibrations, and its single points in four functionals and with spin–orbit coupling, and its ions at that structure, its Hartree–Fock orbitals and its dipole in small fields, in PySCF (17 atoms): 1,629 s on 8 vCPUs (AMD EPYC).", "ωB97X-D3(BJ) single points of a neutral and its cation, with the neutral's Hartree–Fock orbitals and G0W0 levels, in PySCF (17 atoms): 69 s on 8 vCPUs (AMD EPYC)."]}